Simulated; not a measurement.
{"material": "anatase TiO₂ with 1 Ga for Ti and 1 V for Ti in 16 formula units, in the lowest arrangement found, stress-free", "wanted": "its permittivity, soft modes and gap, as a capacitor's dielectric", "series": ["anatase TiO₂ with 1 M for Ti and 1 V for Ti in 16 formula units, in the lowest arrangement found, stress-free: M changes", "anatase TiO₂ with 1 Ga for Ti in 16 formula units, made neutral, in the lowest arrangement found, stress-free: what makes it neutral changes", "anatase TiO₂ with 1 Ga for Ti and 1 M for Ti in 16 formula units, in the lowest arrangement found, stress-free: M changes", "anatase TiO₂ with n times 1 Ga for Ti and 1 V for Ti, in the lowest arrangement found, stress-free: the share changes"], "method": "Plane-wave PAW DFT in VASP 6.6.1 (a patched build, r10 and r13), at 0 K and without spin, in a neutral periodic cell, Ti₁₄GaVO₃₂. It has a cutoff of 600 eV, mostly the GW potentials, a correction for Pulay stress, and 4 k-points, moved a quarter of a step off Γ. The learned potential PET-MAD relaxed all 5 distinct arrangements of the added and missing atoms. It then searched for distortions from 184 shaken starts, and PBEsol relaxed its lowest 6 minima and went on from the lowest. The arrangements had two searches, of which the second and longer favoured symmetric ones, and replaced the first only if PBEsol put it 3 meV per formula unit lower. Each functional relaxed the atoms and the lattice itself, and went on downhill wherever a vibration at Γ was unstable, alone or with a strain, whose stiffness was taken from the learned potential. So only distortions with this cell's period were tried. Force constants are by central differences: along all 141 directions in PBEsol, and along the soft and polar ones (25 in r²SCAN+rVV10 and 29 in the LDA) in the others, with PBEsol's between the rest. Optical permittivities and Born charges are by perturbation theory, which VASP doesn't have for meta-GGAs. So each permittivity that is labelled r²SCAN+rVV10 has that functional's structure and forces, but PBEsol's optical part and Born charges on that structure. For fields of 1 MV/cm, the atoms are relaxed at fixed strain under the field's forces on their zero-field Born charges, with the symmetry that the field leaves. Gaps are on a finer mesh through Γ. A hybrid's is for the r²SCAN+rVV10 structure, as PBEsol's gap there plus the hybrid's change from it on a coarse mesh. The dielectric-dependent hybrid is PBE0 with its share of exact exchange set to 1 over PBEsol's mean optical permittivity there. In r²SCAN+rVV10 the force on an atom of Ga has a numerical ripple as it crosses the real-space grid. That was measured by sliding the whole crystal rigidly, at one k-point, and taken off the force constants, though some of it remains in the structure and in the values in a field. ", "definitions": "Permittivities are relative and at fixed strain, for one domain with classical ions at 0 K, and have no part from moving walls, hopping defects or carriers. a, b and c are the conventional axes of the ideal anatase structure, as this cell deforms them. Where it shears them, values along a, b and c are along the three perpendicular directions that lie nearest to them. A mean is a third of the trace. A numerical range is for every force constant being 0.1 eV/Å² stiffer or softer, and a permittivity is given as over a value where a direction that carries a dipole is too flat to resolve. The permittivity between two fields is the change in electric displacement over the change in field, each applied to the relaxed cell. An axis's soft mode is the lowest transverse vibration that gives at least a tenth of the ions' permittivity along it, or else the one that gives most. Where several give about a tenth, a slight change in the forces can change which that is. A negative frequency is an imaginary one. A polar distortion is one that allows a polarisation which the ions on their ideal sites wouldn't, and may be only a dopant's off-centring. Shifts are from the nearest ideal sites, less the anions' mean shift. Their polarisation has no part from the electrons, and includes that of the atoms that move around a dopant or vacancy, which isn't ferroelectricity. Space groups hold within 0.012 Å, and coordinations are Hoppe's effective ones. A cell's framework is the bonds of the cations on Ti's sites, up to 1.3 times each one's mean length. The cell counts as its phase while it keeps most of the ideal framework's bonds, gains few others, and keeps roughly its shape, so it may be tilted, distorted, or rebuilt around a dopant.", "known_errors": ["Against measurements, where the first method is judged by marks that were set beforehand. In these checks alone, a cell with any polar distortion counts as having a 1/ε of 0, since none of the measured crystals is ferroelectric.", "1/ε of rutile, anatase, SnO₂ and GeO₂ at room temperature, in r²SCAN+rVV10, PBEsol and the LDA: 7 values are off by a mean 27%, 31% and 21%, or with signs −23%, −31% and −19% (mark 20%). That misses.", "1/ε of rutile, titanates and BaZrO₃ under 50 K, in r²SCAN+rVV10, PBEsol and the LDA: 6 values are off by a mean 32%, 49% and 31%, or with signs −27%, −49% and −2.7% (mark 20%). That misses.", "1/ε between undoped oxides or their axes, in r²SCAN+rVV10, PBEsol and the LDA: 20 changes are off by 23%, 24% and 26% of their mean size (mark 50%); the sign is right in 20, 20 and 20 of 20 (mark 80%). That passes. Scored again afterwards, with each polar cell's own permittivity: 20 changes are off by 24%, 26% and 26% of their mean size; the sign is right in 20, 19 and 20 of 20.", "1/ε with doping or alloying, in rutile, perovskites and MgO, where Al in rutile has only a sign, in r²SCAN+rVV10, PBEsol and the LDA: 7 changes are off by 132%, 122% and 136% of their mean size (mark 50%); the sign is right in 8, 5 and 7 of 10 (mark 80%). That misses. Scored again afterwards, with each polar cell's own permittivity: 7 changes are off by 62%, 72% and 63% of their mean size; the sign is right in 8, 6 and 7 of 10.", "SrTiO₃'s permittivity between ±1 MV/cm at room temperature, from a fit that is probably extrapolated, and which of two directions in rutile a field lowers more, in r²SCAN+rVV10, PBEsol and the LDA: 1 value is off by 39%, 54% and 17%, or with signs 39%, 54% and 17% (mark 30%); the sign is right in 1, 1 and 1 of 1 (mark 100%). That misses.", "Undoped oxides' soft modes at room temperature, in r²SCAN+rVV10, PBEsol and the LDA: 11 values are off by a mean 17%, 27% and 15%, or with signs −14%, −27% and −9% (mark 15%). That misses.", "Undoped oxides' lattice constants at room temperature, in r²SCAN+rVV10, PBEsol and the LDA: 12 values are off by a mean 0.2%, 0.3% and 1.2%, or with signs −0.2%, −0.3% and −1.2% (mark 0.5%). That passes.", "Undoped oxides' optical permittivity, which for the first method is PBEsol's on its structure, in r²SCAN+rVV10, PBEsol and the LDA: 7 values are off by a mean 15%, 16% and 15%, or with signs 15%, 16% and 15% (mark 10%). That misses.", "Undoped oxides' gaps, mostly optical ones, in HSE06, the dielectric-dependent hybrid, r²SCAN+rVV10, PBEsol and the LDA: 18 values are off by a mean 8%, 6%, 29%, 42% and 40%, or with signs −2.6%, 3.0%, −29%, −42% and −40% (mark 10%); 11 changes are off by 38%, 20%, 38%, 48% and 43% of their mean size (mark 50%); the sign is right in 10, 11, 10, 9 and 10 of 11 (mark 80%). That passes.", "A ferroelectric cell's permittivity is that of one frozen domain. So a dopant or strain that makes it more polar can lower it here, and yet raise it at room temperature, by bringing the Curie point nearer. No such permittivity has a check against measurements.", "A finer k-mesh moved a soft mode's force constant by up to 0.1 eV/Å² in rutile, anatase and SrTiO₃, which is about 3% of a permittivity of 100, and 30% of one of 1,000. Equivalent axes can differ by as much. Four cases were repeated whole on finer meshes, which moved their gaps by under 1%.", "In the first 63 repeats in Quantum ESPRESSO, with other potentials, PBEsol's 1/ε differed by a median 3%. Soft crystals differed more: KTaO₃'s permittivity was about 330 here and 2,500 there, and BaO's 109 and 75.", "A doped cell is one arrangement, and not an average over them. So the arrangement, and the cell's shape, can decide the sign of a change, and of a trend with the share.", "The learned potential slightly favours polar forms. Of the first 135 cells that were searched again from another seed, two ended lower, by 1 and 4 meV per formula unit. "], "doubts": ["Some of these results are doubtful; see the notes after them."], "static_permittivity_along_a_b_c": {"r²SCAN+rVV10": [53.3, 48.0, 31.9], "PBEsol": [57.4, 51.6, 34.0], "LDA": [55.5, 44.7, 31.2]}, "mean_static_permittivity": {"r²SCAN+rVV10": 44.4, "PBEsol": 47.7, "LDA": 43.8}, "principal_static_permittivities": {"r²SCAN+rVV10": [29.2, 47.7, 56.3], "PBEsol": [31.2, 51.4, 60.4], "LDA": [28.4, 44.7, 58.3]}, "optical_permittivity_along_a_b_c": {"PBEsol on the r²SCAN+rVV10 structure": [6.82, 6.66, 6.31], "PBEsol": [6.8, 6.66, 6.3], "LDA": [6.89, 6.74, 6.33]}, "along a (the most polarisable axis in PBEsol)": {"static_permittivity's_numerical_range": {"r²SCAN+rVV10": [52.5, 54.1], "PBEsol": [56.4, 58.4], "LDA": [54.4, 56.7]}, "permittivity_between_fields_of_±1_MV_per_cm": {"r²SCAN+rVV10": 54.9, "PBEsol": 58.8, "LDA": 84.8}, "polarisation_gained_in_each_field_uC_per_cm2": {"r²SCAN+rVV10": [4.46, 5.09], "PBEsol": [4.82, 5.42], "LDA": [4.46, 10.39]}, "energy_stored_in_each_field_J_per_cm3": {"r²SCAN+rVV10": [2.21, 2.68], "PBEsol": [2.37, 2.82], "LDA": [2.18, 2.66]}}, "soft_mode_along_a_b_c_per_cm": {"r²SCAN+rVV10": [255, 263, 333], "PBEsol": [244, 252, 312], "LDA": [252, 256, 344]}, "its_share_of_the_ions'_permittivity": {"r²SCAN+rVV10": [0.52, 0.38, 0.15], "PBEsol": [0.5, 0.35, 0.1], "LDA": [0.43, 0.17, 0.3]}, "the_cell's_lowest_and_highest_optical_vibration_per_cm": {"PBEsol": [67, 862]}, "gap_eV": {"r²SCAN+rVV10": 2.29, "PBEsol": 2.01, "LDA": 1.93, "HSE06": 3.41, "dielectric-dependent hybrid": 3.29}, "dielectric-dependent_hybrid's_share_of_exact_exchange": 0.152, "space_group": {"r²SCAN+rVV10": "P1, with a polar distortion", "PBEsol": "P1, with a polar distortion", "LDA": "P1, with a polar distortion"}, "a_b_c_A": {"r²SCAN+rVV10": [3.762, 3.776, 9.521], "PBEsol": [3.757, 3.771, 9.558], "LDA": [3.728, 3.741, 9.472]}, "angles_deg": {"r²SCAN+rVV10": [90.3, 89.9, 90.0], "PBEsol": [90.3, 89.9, 90.0], "LDA": [90.3, 89.9, 90.0]}, "volume_per_formula_unit_A3": {"r²SCAN+rVV10": 33.82, "PBEsol": 33.86, "LDA": 33.02}, "mean_polar_shift_of_Ti_along_a_b_c_A": {"r²SCAN+rVV10": [0.006, 0.003, 0.001], "PBEsol": [0.006, 0.005, 0.0], "LDA": [0.005, 0.004, 0.0]}, "polarisation_of_the_ions'_shifts_by_formal_charges_uC_per_cm2": {"r²SCAN+rVV10": 4.2, "PBEsol": 4.2, "LDA": 3.9}, "what_explains_them_in_r²SCAN+rVV10": {"by_element": {"Ti": {"mean_bond_A": 1.943, "shortest_bond_A": 1.821, "coordination": 5.9, "largest_shift_A": 0.17, "mean_PBEsol_born_charge_along_a_b_c_e": [6.47, 6.36, 5.69]}, "V": {"mean_bond_A": 1.832, "shortest_bond_A": 1.694, "coordination": 5.2, "largest_shift_A": 0.2, "mean_PBEsol_born_charge_along_a_b_c_e": [6.88, 6.33, 6.06]}, "Ga": {"mean_bond_A": 1.964, "shortest_bond_A": 1.92, "coordination": 5.7, "largest_shift_A": 0.05, "mean_PBEsol_born_charge_along_a_b_c_e": [3.93, 3.79, 3.94]}, "O": {"largest_shift_A": 0.15, "mean_PBEsol_born_charge_along_a_b_c_e": [-3.17, -3.1, -2.8]}}, "framework's_bonds": {"ideal": 96, "lost": 0, "new": 0}, "valence_edge": {"over_the_mean_potential_at_the_oxygen_cores_eV": 122.35, "elements'_shares": {"O": 0.97}}, "conduction_edge": {"over_the_mean_potential_at_the_oxygen_cores_eV": 124.64, "elements'_shares": {"V": 0.55, "Ti": 0.31, "O": 0.14}}}, "changes": {"from": "anatase TiO₂, stress-free", "1000 over the mean static permittivity": {"r²SCAN+rVV10": 1.5, "PBEsol": 1.7, "LDA": 0.4, "methods_agree_on_the_sign": "too close to tell"}, "the permittivity between fields of ±1 MV/cm along the most polarisable axis": {"r²SCAN+rVV10": -2.4, "PBEsol": -3.8, "LDA": 31.7, "methods_agree_on_the_sign": "no"}, "the gap, in eV": {"r²SCAN+rVV10": -0.26, "PBEsol": -0.13, "LDA": -0.18, "HSE06": -0.28, "dielectric-dependent hybrid": -0.21, "methods_agree_on_the_sign": "yes"}}, "r²SCAN+rVV10_structure": {"cell_A": [[7.524, 0.001, 0.008], [0.001, 7.553, -0.02], [0.01, -0.025, 9.521]], "fractional_positions": {"Ti": "0.9981 0.9993 0.0009; 0.2496 0.2463 0.4995; 0.0140 0.2523 0.2464; 0.2491 0.9987 0.7491; 0.9984 0.5001 0.9992; 0.2495 0.7448 0.5004; 0.0002 0.7513 0.2496; 0.2504 0.4988 0.7512; 0.4978 0.9968 0.0019; 0.7502 0.2456 0.5019; 0.7496 0.9975 0.7497; 0.7494 0.7446 0.4999; 0.4999 0.7713 0.2517; 0.7480 0.4995 0.7514", "V": "0.5135 0.2724 0.2479", "Ga": "0.4982 0.5022 0.9952", "O": "0.9993 0.0008 0.2090; 0.2495 0.2480 0.7055; 0.9992 0.2480 0.4528; 0.2496 0.0008 0.9585; 0.2489 0.9985 0.5410; 0.0015 0.2489 0.0419; 0.2560 0.2508 0.2881; 0.9992 0.9997 0.7924; 0.9992 0.5002 0.2085; 0.2475 0.7492 0.7073; 0.9995 0.7470 0.4581; 0.2477 0.4996 0.9573; 0.2517 0.4967 0.5399; 0.9984 0.7509 0.0425; 0.2500 0.7497 0.2917; 0.9991 0.4977 0.7914; 0.4995 0.0069 0.2122; 0.7498 0.2478 0.7051; 0.5010 0.2456 0.4503; 0.7481 0.0023 0.9585; 0.7502 0.9980 0.5413; 0.4992 0.2516 0.0537; 0.7440 0.2505 0.2853; 0.4992 0.9993 0.7935; 0.5014 0.4941 0.2234; 0.7512 0.7491 0.7078; 0.4994 0.7519 0.4601; 0.7498 0.4981 0.9575; 0.7474 0.4969 0.5401; 0.4994 0.7506 0.0494; 0.7496 0.7504 0.2921; 0.4993 0.4989 0.7878"}}, "notes_on_the_results": {"doubts": ["In the LDA a field of 1 MV/cm seems to switch the cell to another polarisation or form, which may even lie slightly lower, so the permittivity between the fields includes that jump, and may not be reversible.", "In r²SCAN+rVV10, PBEsol and the LDA the cell is polar, so its permittivity may be a frozen ferroelectric's, and far from that at room temperature."]}, "run_times": ["a search with the learned potential PET-MAD (48 atoms): 191 s on 16 vCPUs (AMD EPYC).", "a search with the learned potential PET-MAD (48 atoms): 339 s on 32 vCPUs (AMD EPYC).", "PBEsol relaxation in VASP, 7 runs (48 atoms): 242 to 468 s each on 32 vCPUs (AMD EPYC, Intel Xeon).", "PBEsol forces on displaced atoms in VASP, 11 runs (48 atoms): 1,446 to 3,743 s each on 32 vCPUs (AMD EPYC, Intel Xeon).", "r²SCAN+rVV10 relaxation in VASP, 2 runs (48 atoms): 1,265 to 2,119 s each on 32 vCPUs (AMD EPYC, Intel Xeon).", "PBEsol permittivity and Born charges by perturbation theory in VASP, 2 runs (48 atoms): 1,570 to 2,817 s each on 32 vCPUs (AMD EPYC, Intel Xeon).", "r²SCAN+rVV10 forces on displaced atoms in VASP, 10 runs (48 atoms): 840 to 1,955 s each on 32 vCPUs (AMD EPYC, Intel Xeon).", "r²SCAN+rVV10 forces on a crystal that slides across the grid in VASP, 3 runs (48 atoms): 561 to 3,840 s each on 16 vCPUs (AMD EPYC).", "r²SCAN+rVV10 relaxation under constant forces in VASP, 3 runs (48 atoms): 875 to 1,699 s each on 32 vCPUs (AMD EPYC).", "r²SCAN+rVV10 levels on a fine mesh in VASP (48 atoms): 1,584 s on 32 vCPUs (AMD EPYC).", "PBEsol relaxation under constant forces in VASP, 2 runs (48 atoms): 424 to 562 s each on 32 vCPUs (AMD EPYC, Intel Xeon).", "PBEsol levels on a fine mesh in VASP, 2 runs (48 atoms): 923 to 1,071 s each on 32 vCPUs (AMD EPYC).", "LDA relaxation in VASP (48 atoms): 467 s on 32 vCPUs (AMD EPYC).", "LDA forces on displaced atoms in VASP, 6 runs (48 atoms): 125 to 1,324 s each on 32 vCPUs (AMD EPYC, Intel Xeon).", "LDA permittivity and Born charges by perturbation theory in VASP (48 atoms): 1,879 s on 32 vCPUs (AMD EPYC).", "LDA relaxation under constant forces in VASP, 2 runs (48 atoms): 406 to 1,136 s each on 32 vCPUs (AMD EPYC, Intel Xeon).", "LDA levels on a fine mesh in VASP (48 atoms): 975 s on 32 vCPUs (AMD EPYC).", "HSE06 single point in VASP (48 atoms): 1,527 s on 32 vCPUs (AMD EPYC).", "dielectric-dependent hybrid single point in VASP (48 atoms): 1,079 s on 32 vCPUs (Intel Xeon)."]}